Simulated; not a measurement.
{"series": "Guests in place of Si at the coincidence interface of tetragonal MoSi2(110) with Si-terminated 3C-SiC(111)", "what_changes": "the guest", "about": "These values are gathered from the members' own records, and the series may have further members that aren't given here. A pair of members is compared in the methods that have both. The methods disagree on it if two put it in opposite orders, each by more than any stated margin, and it's otherwise too close to tell if one is within that margin. Signs are counted likewise. A percentage is null where the mean size is within the margin. Agreement between methods doesn't show that they're right.", "quantities": [{"quantity": "segregation energy, in eV: the guest's lowest form at the interface less its lowest in the bulk, so negative where it's bound", "methods_and_checks": [{"for": ["B in place of Si", "C in place of Si", "Al in place of Si", "P in place of Si", "S in place of Si", "Cl in place of Si", "Ti in place of Si", "Cu in place of Si", "As in place of Si", "Mo in place of Si", "Ru in place of Si", "Sb in place of Si"], "about": "r²SCAN relaxations, from a learned potential's search, with the other methods as single points on those structures, scaled to their own lattices. They're at 0 K, with one guest in a small periodic cell. A guest is kept to its named sort of site, in the bulk too, though it may prefer another. In our tests on 6 cases at interfaces, twice the area moved the lowest segregation energy by 0.04 eV on average (8% of the mean size, and at most 0.11 eV), and the change in the work of separation by 0.07 eV on average (8% of the mean size, and at most 0.18 eV). Harder searches on other potentials found a form over 0.05 eV lower, in the bulk or at the interface, in none of 20 random cases, and on the faces in 4 of 20. None of those tests had a compound wire or SiO2. The perfect crystal's energy, from which a segregation energy counts, is corrected to a cell of 432 sites, by a method's own change there, or else by that of r²SCAN (or RPBE, for RPBE+D4). In MoSi2 and WSi2 a defect's energy can converge slowly with the cell's size. So a weak binding's sign may differ at a lower coverage. Too few measurements could be compared to pass or fail our segregation energies at interfaces. Against the only one, a loosely measured enthalpy at Al's interface with Al₂O₃, r²SCAN bound the guest too weakly, by 57% of the measured size."}, {"for": ["Mn in place of Si"], "about": "r²SCAN relaxations, from a learned potential's search, with the other methods as single points on those structures, scaled to their own lattices. They're at 0 K, with one guest in a small periodic cell. A guest is kept to its named sort of site, in the bulk too, though it may prefer another. In our tests on 6 cases at interfaces, twice the area moved the lowest segregation energy by 0.04 eV on average (8% of the mean size, and at most 0.11 eV), and the change in the work of separation by 0.07 eV on average (8% of the mean size, and at most 0.18 eV). Harder searches on other potentials found a form over 0.05 eV lower, in the bulk or at the interface, in none of 20 random cases, and on the faces in 4 of 20. None of those tests had a compound wire or SiO2. The perfect crystal's energy, from which a segregation energy counts, is corrected to a cell of 432 sites, by a method's own change there, or else by that of r²SCAN (or RPBE, for RPBE+D4). In MoSi2 and WSi2 a defect's energy can converge slowly with the cell's size. So a weak binding's sign may differ at a lower coverage. Too few measurements could be compared to pass or fail our segregation energies at interfaces. Against the only one, a loosely measured enthalpy at Al's interface with Al₂O₃, r²SCAN bound the guest too weakly, by 57% of the measured size."}], "members": [{"member": "B in place of Si", "r²SCAN": -0.51, "PBEsol": 0.01, "RPBE": -0.28}, {"member": "C in place of Si", "note": "A form at the interface that relaxed about 0.1 eV lower isn't counted, since in it the guest and another defect lie apart.", "r²SCAN": -1.93, "PBEsol": -1.37, "RPBE": -1.61}, {"member": "Al in place of Si", "r²SCAN": -0.02, "PBEsol": -0.07, "RPBE": -0.05}, {"member": "P in place of Si", "r²SCAN": -0.64, "PBEsol": -0.55, "RPBE": -0.59}, {"member": "S in place of Si", "r²SCAN": -2.03, "PBEsol": -1.73, "RPBE": -1.86}, {"member": "Cl in place of Si", "r²SCAN": -3.26, "PBEsol": -2.78, "RPBE": -2.85}, {"member": "Ti in place of Si", "r²SCAN": -2.06, "PBEsol": -2.06, "RPBE": -1.94}, {"member": "Mn in place of Si", "PBEsol": -1.22, "RPBE": -1.07}, {"member": "Cu in place of Si", "RPBE": -0.18}, {"member": "As in place of Si", "r²SCAN": -0.77, "PBEsol": -0.69, "RPBE": -0.71}, {"member": "Mo in place of Si", "r²SCAN": -3.43, "PBEsol": -3.43, "RPBE": -3.25}, {"member": "Ru in place of Si", "note": "In the perfect crystal's larger cell, r²SCAN's final single point has forces of up to 0.28 eV/Å, so that form may lie somewhat lower.", "r²SCAN": -3.22, "PBEsol": -2.97, "RPBE": -2.87}, {"member": "Sb in place of Si", "r²SCAN": -1.05, "PBEsol": -0.97, "RPBE": -0.96}]}, {"quantity": "change in the ideal work of separation, in eV for each guest, when the interface is parted into two free faces, with the guest on the face of the wire", "methods_and_checks": [{"for": ["B in place of Si", "C in place of Si", "Al in place of Si", "P in place of Si", "S in place of Si", "Cl in place of Si", "Ti in place of Si", "Cu in place of Si", "As in place of Si", "Mo in place of Si", "Ru in place of Si", "Sb in place of Si"], "about": "r²SCAN relaxations, from a learned potential's search, with the other methods as single points on those structures, scaled to their own lattices. They're at 0 K, with one guest in a small periodic cell. A guest is kept to its named sort of site, in the bulk too, though it may prefer another. In our tests on 6 cases at interfaces, twice the area moved the lowest segregation energy by 0.04 eV on average (8% of the mean size, and at most 0.11 eV), and the change in the work of separation by 0.07 eV on average (8% of the mean size, and at most 0.18 eV). Harder searches on other potentials found a form over 0.05 eV lower, in the bulk or at the interface, in none of 20 random cases, and on the faces in 4 of 20. None of those tests had a compound wire or SiO2. This sort missed its lab check, of the sign of a guest's effect on adhesion. With the guest in the lowest form that counted on either face, r²SCAN (in some cases r²SCAN+rVV10) had the right sign in 12 of 13 cases where it lowers a measured adhesion, and in 6 of 11 where it raises one (3 of 11 before we found values on oxides' faces unsound, and stopped counting them). With the guest kept on the wire's face those were 9 of 13 and 9 of 11. Most of the measurements are loose, and a bare face can be far more reactive than a real one."}, {"for": ["Mn in place of Si"], "about": "r²SCAN relaxations, from a learned potential's search, with the other methods as single points on those structures, scaled to their own lattices. They're at 0 K, with one guest in a small periodic cell. A guest is kept to its named sort of site, in the bulk too, though it may prefer another. In our tests on 6 cases at interfaces, twice the area moved the lowest segregation energy by 0.04 eV on average (8% of the mean size, and at most 0.11 eV), and the change in the work of separation by 0.07 eV on average (8% of the mean size, and at most 0.18 eV). Harder searches on other potentials found a form over 0.05 eV lower, in the bulk or at the interface, in none of 20 random cases, and on the faces in 4 of 20. None of those tests had a compound wire or SiO2. This sort missed its lab check, of the sign of a guest's effect on adhesion. With the guest in the lowest form that counted on either face, r²SCAN (in some cases r²SCAN+rVV10) had the right sign in 12 of 13 cases where it lowers a measured adhesion, and in 6 of 11 where it raises one (3 of 11 before we found values on oxides' faces unsound, and stopped counting them). With the guest kept on the wire's face those were 9 of 13 and 9 of 11. Most of the measurements are loose, and a bare face can be far more reactive than a real one."}], "members": [{"member": "B in place of Si", "note": "In r²SCAN, PBEsol and RPBE, on the faces, the cell without the guest is magnetic, and the guest can change its moments.", "r²SCAN": 0.15, "RPBE": 0.01}, {"member": "C in place of Si", "note": "A form at the interface that relaxed about 0.1 eV lower isn't counted, since in it the guest and another defect lie apart. In r²SCAN, PBEsol and RPBE, on the faces, the cell without the guest is magnetic, and the guest can change its moments. ", "r²SCAN": 0.4, "PBEsol": 0.06, "RPBE": 0.1}, {"member": "Al in place of Si", "note": "In r²SCAN, PBEsol and RPBE, on the faces, the cell without the guest is magnetic, and the guest can change its moments. ", "r²SCAN": -0.2, "PBEsol": -0.18, "RPBE": -0.17}, {"member": "P in place of Si", "note": "In r²SCAN, PBEsol and RPBE, on the faces, the cell without the guest is magnetic, and the guest can change its moments. ", "r²SCAN": 0.24, "RPBE": 0.16}, {"member": "S in place of Si", "note": "In r²SCAN, PBEsol and RPBE, on the faces, the cell without the guest is magnetic, and the guest can change its moments. ", "PBEsol": -0.25, "RPBE": -0.66}, {"member": "Cl in place of Si", "note": "In r²SCAN, PBEsol and RPBE, on the faces, the cell without the guest is magnetic, and the guest can change its moments. ", "r²SCAN": -1.71, "PBEsol": -1.38, "RPBE": -1.86}, {"member": "Ti in place of Si", "note": "In r²SCAN, PBEsol and RPBE, on the faces, the cell without the guest is magnetic, and the guest can change its moments. ", "r²SCAN": 0.64, "PBEsol": 0.64, "RPBE": 0.54}, {"member": "Mn in place of Si", "r²SCAN": -0.32}, {"member": "Cu in place of Si", "note": "In r²SCAN, PBEsol and RPBE, on the faces, the cell without the guest is magnetic, and the guest can change its moments. ", "r²SCAN": -0.61, "PBEsol": -0.6, "RPBE": -0.69}, {"member": "As in place of Si", "note": "In r²SCAN, PBEsol and RPBE, on the faces, the cell without the guest is magnetic, and the guest can change its moments. ", "r²SCAN": -0.06, "PBEsol": -0.09, "RPBE": -0.2}, {"member": "Mo in place of Si", "note": "In r²SCAN, PBEsol and RPBE, on the faces, the cell without the guest is magnetic, and the guest can change its moments. ", "r²SCAN": 0.5, "PBEsol": 0.55, "RPBE": 0.45}, {"member": "Ru in place of Si", "note": "In the perfect crystal's larger cell, r²SCAN's final single point has forces of up to 0.28 eV/Å, so that form may lie somewhat lower. In r²SCAN, PBEsol and RPBE, on the faces, the cell without the guest is magnetic, and the guest can change its moments. ", "r²SCAN": -0.07, "PBEsol": -0.13, "RPBE": -0.18}, {"member": "Sb in place of Si", "note": "In r²SCAN, PBEsol and RPBE, on the faces, the cell without the guest is magnetic, and the guest can change its moments. ", "r²SCAN": -1.38, "PBEsol": -1.23, "RPBE": -1.44}]}, {"quantity": "change in the ideal work of separation, in eV for each guest, when the interface is parted into two free faces, with the guest on the face of the other material", "methods_and_checks": [{"for": ["C in place of Si", "Al in place of Si", "P in place of Si", "S in place of Si", "Cl in place of Si", "Ti in place of Si", "Cu in place of Si", "As in place of Si", "Mo in place of Si", "Ru in place of Si", "Sb in place of Si"], "about": "r²SCAN relaxations, from a learned potential's search, with the other methods as single points on those structures, scaled to their own lattices. They're at 0 K, with one guest in a small periodic cell. A guest is kept to its named sort of site, in the bulk too, though it may prefer another. In our tests on 6 cases at interfaces, twice the area moved the lowest segregation energy by 0.04 eV on average (8% of the mean size, and at most 0.11 eV), and the change in the work of separation by 0.07 eV on average (8% of the mean size, and at most 0.18 eV). Harder searches on other potentials found a form over 0.05 eV lower, in the bulk or at the interface, in none of 20 random cases, and on the faces in 4 of 20. None of those tests had a compound wire or SiO2. This sort missed its lab check, of the sign of a guest's effect on adhesion. With the guest in the lowest form that counted on either face, r²SCAN (in some cases r²SCAN+rVV10) had the right sign in 12 of 13 cases where it lowers a measured adhesion, and in 6 of 11 where it raises one (3 of 11 before we found values on oxides' faces unsound, and stopped counting them). With the guest kept on the wire's face those were 9 of 13 and 9 of 11. Most of the measurements are loose, and a bare face can be far more reactive than a real one."}, {"for": ["Mn in place of Si"], "about": "r²SCAN relaxations, from a learned potential's search, with the other methods as single points on those structures, scaled to their own lattices. They're at 0 K, with one guest in a small periodic cell. A guest is kept to its named sort of site, in the bulk too, though it may prefer another. In our tests on 6 cases at interfaces, twice the area moved the lowest segregation energy by 0.04 eV on average (8% of the mean size, and at most 0.11 eV), and the change in the work of separation by 0.07 eV on average (8% of the mean size, and at most 0.18 eV). Harder searches on other potentials found a form over 0.05 eV lower, in the bulk or at the interface, in none of 20 random cases, and on the faces in 4 of 20. None of those tests had a compound wire or SiO2. This sort missed its lab check, of the sign of a guest's effect on adhesion. With the guest in the lowest form that counted on either face, r²SCAN (in some cases r²SCAN+rVV10) had the right sign in 12 of 13 cases where it lowers a measured adhesion, and in 6 of 11 where it raises one (3 of 11 before we found values on oxides' faces unsound, and stopped counting them). With the guest kept on the wire's face those were 9 of 13 and 9 of 11. Most of the measurements are loose, and a bare face can be far more reactive than a real one."}], "members": [{"member": "C in place of Si", "note": "A form at the interface that relaxed about 0.1 eV lower isn't counted, since in it the guest and another defect lie apart. In r²SCAN, PBEsol and RPBE, on the faces, the cell without the guest is magnetic, and the guest can change its moments. ", "r²SCAN": -0.45, "PBEsol": -0.86}, {"member": "Al in place of Si", "note": "In r²SCAN, PBEsol and RPBE, on the faces, the cell without the guest is magnetic, and the guest can change its moments. ", "r²SCAN": 0.01, "PBEsol": -0.11}, {"member": "P in place of Si", "note": "In r²SCAN, PBEsol and RPBE, on the faces, the cell without the guest is magnetic, and the guest can change its moments. ", "r²SCAN": -0.74, "PBEsol": -0.61}, {"member": "S in place of Si", "note": "In r²SCAN, PBEsol and RPBE, on the faces, the cell without the guest is magnetic, and the guest can change its moments. ", "r²SCAN": -1.17, "PBEsol": -1.14}, {"member": "Cl in place of Si", "note": "In r²SCAN, PBEsol and RPBE, on the faces, the cell without the guest is magnetic, and the guest can change its moments. ", "r²SCAN": -2.68, "PBEsol": -2.32, "RPBE": -2.86}, {"member": "Ti in place of Si", "note": "In r²SCAN, PBEsol and RPBE, on the faces, the cell without the guest is magnetic, and the guest can change its moments. ", "r²SCAN": 2.15, "PBEsol": 2.19, "RPBE": 1.82}, {"member": "Mn in place of Si", "r²SCAN": 0.71}, {"member": "Cu in place of Si", "note": "In r²SCAN, PBEsol and RPBE, on the faces, the cell without the guest is magnetic, and the guest can change its moments. ", "r²SCAN": 0.4, "PBEsol": 0.36}, {"member": "As in place of Si", "note": "In r²SCAN, PBEsol and RPBE, on the faces, the cell without the guest is magnetic, and the guest can change its moments. ", "r²SCAN": -1.41, "PBEsol": -1.28}, {"member": "Mo in place of Si", "note": "In r²SCAN, PBEsol and RPBE, on the faces, the cell without the guest is magnetic, and the guest can change its moments. ", "r²SCAN": 2.14, "PBEsol": 2.72, "RPBE": 2.0}, {"member": "Ru in place of Si", "note": "In the perfect crystal's larger cell, r²SCAN's final single point has forces of up to 0.28 eV/Å, so that form may lie somewhat lower. In r²SCAN, PBEsol and RPBE, on the faces, the cell without the guest is magnetic, and the guest can change its moments. ", "r²SCAN": 0.88, "PBEsol": 1.04}, {"member": "Sb in place of Si", "note": "In r²SCAN, PBEsol and RPBE, on the faces, the cell without the guest is magnetic, and the guest can change its moments. ", "r²SCAN": -2.44, "PBEsol": -2.29, "RPBE": -2.71}]}]}